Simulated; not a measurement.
{"formula": "BaEuAu2", "space_group": "Pmn2_1", "property": "plasma frequency and Fermi velocity", "method": {"name": "r²SCAN", "program": "The DFT code and BoltzTraP2 26.3.1", "known_error": "In our tests on 28 metals, its plasma frequencies missed the measured ones by 13% in the median and were mostly too high, most of all in the magnets Fe and FeSn, at 1.7 and 2.6 times the measured."}, "notes": ["BoltzTraP2 interpolated the bands from 560 irreducible k-points. The sums over the Fermi surface are at 300 K, without spin–orbit coupling. The plasma frequency is Drude's, unscreened. All electrons are taken to have one mean free path λ, which isn't calculated. Correlations that make electrons heavier are left out.", "These are the figures of the magnetic order that is given, and can change much with that order.", "The remaining notes are on the crystal's structure and ground state.", "r²SCAN puts Eu's filled 4f levels too high, which narrows the gap of a compound of divalent Eu or closes it, and its volume can be 5% too small.", "r²SCAN can choose the wrong magnetic order in a metal."], "caution": "The crystal's structure or ground state is in some doubt; see the notes after the results.", "structure": {"cell": {"a": 4.851, "b": 8.064, "c": 6.168}, "sites": [["Ba", "2a", 0, 0.0698, 0], ["Eu", "2a", 0, 0.564, 0.2186], ["Au", "2a", 0, 0.2357, 0.5019], ["Au", "2a", 0, 0.6865, 0.7188]], "relaxed_in": "r²SCAN", "starting_structure": "a calculated one from the Open Quantum Materials Database"}, "values": {"plasma_frequency_eV": 2.35, "rms_fermi_velocity_1e5_m_per_s": 3.09, "resistivity_times_mean_free_path_1e-16_ohm_m2": 30.5, "lowest_plasma_frequency_eV": 1.92, "highest_plasma_frequency_eV": 2.65, "resistivity_times_mean_free_path_along_best_axis_1e-16_ohm_m2": 24.1, "resistivity_times_mean_free_path_along_worst_axis_1e-16_ohm_m2": 44.8}, "ground_state": {"method": "r²SCAN", "program": "dft", "energy_above_hull_meV_per_atom": 14, "magnetic_order": "antiferromagnetic", "kind_of_order_is_decided_in_this_method": false}, "notes_on_the_results": {"notes": ["The plasma frequency is 2.65 eV along a, 2.42 along c and 1.92 along b, with a root mean square of 2.35. On their own k-mesh, these sums have 0.67 states per eV and atom at the Fermi level.", "The resistivity times λ is 24.1 × 10⁻¹⁶ Ω m² along a, 28.9 along c and 44.8 along b, with a harmonic mean of 30.5.", "The remaining notes are on the crystal's structure and ground state.", "The magnetic order is undecided, since the lowest states are too close to rank with confidence.", "Spin–orbit coupling takes the ground state's density of states at the Fermi level from 0.66 to 0.81 per eV per atom."]}, "run_times": {"this_property": ["r²SCAN single point with band energies, 11 runs (16 atoms, 192 k-points, spin-polarised): from 55 s (bands at 88 k-points) to 5.1 min (bands at 280 k-points) on 16 vCPUs, summing to 29 min.", "BoltzTraP2, band interpolation and Boltzmann transport, 4 runs (16 atoms): from 5 s (42 bands, 44 irreducible k-points) to 10 s (44 bands, 560 irreducible k-points) on 4 vCPUs (AMD EPYC), summing to 27 s.", "Together these used 7.7 vCPU-hours."]}}